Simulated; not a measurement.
{"material": "amorphous Si₆₃N₃₇ at 2.671 g/cm³", "family": "covalent amorphous films", "design": {"base": "Si", "second": "N", "second_percent": 37, "third": null, "third_percent": 0, "fourth": null, "fourth_percent": 0, "packing": 99}, "nominal_atomic_percent": {"N": 37.0, "Si": 63.0}, "method": "One cell of this glass, which learned potentials quenched from the melt and DFT then relaxed. One cell's values scatter about the glass's. Springs hindered gas molecules from forming while it was hot, and where there is Si they also hinder any O from bonding to C or H. The density is an input. So fast a quench leaves far more dangling bonds than a real film has, and the composition may really crystallise or unmix. VASP then calculated the cells in r²SCAN+rVV10 at one k-point, without spin. A cell counts as relaxed if no force is over 0.15 eV/Å. A learned potential proposes how the ions follow a strain or a field, and directions in which it slides are pinned. That can leave one cell's modulus a fifth too high. The moduli are Voigt's averages, an upper bound. Neighbours are counted within 0.4 Å of the sum of their covalent radii but not across four-membered rings, and their means are over the atoms other than hydrogen. The mean bond length averages each kind of bond's median, and leaves out bonds to hydrogen. The formation energy is from the elements' crystals and molecules, whose runs had their own cutoff and k-meshes, with no correction. The electrons' responses are plain r²SCAN's. The spectrum is of independent electrons on a finer mesh, with the empty bands raised by HSE06's shift. The index is at 633 nm, from ε∞ in a finite field, with that spectrum's dispersion. A defect's absorption can pull a cell's index below √ε∞.", "check_against_measurements": {"summary": "Against measurements on deposited films, at their measured densities, this method's mean error, and its root-mean-square error in a change, were: Young's modulus 15% high and 31% (9 cases, and 4 with no value); index 31% high and 76% (10 cases, and 7 with no value); dielectric constant κ 4% low and 23% (13 cases, and 1 with no value). Over amorphous materials of all sorts, they were 1% high and 2% for 50 bond lengths, and 1% high and 13% for 53 coordination numbers. The index did no better than predicting no change. No formation energy or thermal conductivity was compared.", "properties": {"Young's modulus": {"bar": "missed, with an error in a change of 31%, against a bar of 22% and 143% for predicting no change", "least_change_taken_as_resolved": "37%"}, "dielectric constant κ": {"bar": "missed, with an error in a change of 23%, against a bar of 15% and 40% for predicting no change", "least_change_taken_as_resolved": "27%"}, "mean bond length": {"bar": "missed, with an error in a change of 2.7% among films, against a bar of 2% and 22% for predicting no change", "least_change_taken_as_resolved": "4%"}, "mean coordination number": {"bar": "missed, with an error in a change of 13% (15% among films), against a bar of 10% and 69% for predicting no change", "least_change_taken_as_resolved": "17%"}}, "failed": {"refractive index": "an error in a change of 76%, against a bar of 3.5% and 18% for predicting no change"}}, "atoms_in_the_cell": {"N": 36, "Si": 62}, "density_g_per_cm3": 2.671, "youngs_modulus_gpa": 190.239, "mean_coordination": 3.633, "mean_bond_length_angstrom": 1.993, "formation_energy_ev_per_atom": -0.537, "pressure_gpa": -1.029, "static_dielectric_constant": 12.048, "refractive_index": 3.383, "bulk_modulus_gpa": 119.379, "shear_modulus_gpa": 77.057, "electronic_dielectric_constant": 8.736, "hse06_gap_between_levels_at_gamma_ev": 1.375, "failures": [], "structure_from_the_learned_potential": {"cubic_cell_side_angstrom": 11.176, "positions_angstrom": {"N": [[10.226, 4.429, 7.668], [6.758, 4.591, 8.033], [5.375, 0.768, 3.861], [7.266, 5.815, 10.901], [1.326, 2.8, 3.606], [2.093, 4.381, 6.048], [4.635, 8.507, 7.72], [8.55, 4.778, 1.828], [0.024, 6.79, 6.335], [9.887, 2.997, 3.472], [7.064, 2.958, 3.249], [5.692, 5.089, 1.912], [4.64, 4.831, 10.568], [2.939, 5.323, 1.724], [5.729, 3.468, 5.579], [8.474, 0.683, 4.078], [1.735, 3.828, 11.025], [2.809, 7.009, 6.282], [10.651, 8.551, 4.141], [6.935, 7.394, 8.658], [4.235, 3.143, 3.185], [1.415, 6.244, 4.004], [0.135, 4.986, 1.881], [11.002, 0.232, 3.041], [8.467, 3.172, 5.755], [4.004, 5.412, 7.982], [7.047, 5.568, 4.171], [2.722, 2.991, 8.523], [9.991, 4.266, 10.614], [2.411, 6.499, 10.461], [9.846, 5.835, 4.12], [10.928, 2.308, 1.128], [4.802, 7.436, 0.541], [4.136, 5.548, 4.293], [8.481, 6.311, 6.545], [5.748, 6.473, 6.307]], "Si": [[10.262, 7.154, 9.551], [4.368, 2.284, 8.721], [6.237, 8.972, 8.314], [7.508, 2.241, 10.737], [5.506, 8.989, 1.049], [2.502, 4.544, 7.753], [8.878, 9.083, 1.842], [1.376, 7.502, 7.183], [10.781, 10.757, 10.624], [10.536, 3.498, 9.119], [5.71, 10.414, 10.185], [5.623, 5.238, 5.128], [9.987, 6.135, 7.371], [1.807, 0.462, 10.764], [8.435, 2.421, 4.173], [4.41, 0.638, 7.027], [9.877, 1.558, 8.077], [3.349, 9.951, 10.218], [11.122, 6.912, 4.618], [8.844, 8.616, 4.136], [1.288, 6.236, 9.149], [4.296, 6.919, 7.126], [3.314, 0.922, 1.337], [9.937, 4.661, 2.863], [4.198, 4.795, 2.739], [3.136, 7.886, 0.061], [1.167, 3.011, 5.411], [7.91, 7.215, 10.096], [2.625, 5.764, 5.114], [5.565, 10.794, 5.187], [3.502, 9.858, 7.952], [8.351, 4.458, 0.113], [7.016, 3.256, 6.8], [5.642, 5.861, 0.373], [7.027, 6.198, 7.432], [0.004, 1.996, 2.842], [10.439, 10.503, 8.318], [10.705, 8.605, 0.319], [5.189, 1.448, 10.882], [7.551, 1.515, 8.378], [0.146, 3.89, 0.568], [2.66, 1.216, 5.573], [4.579, 10.705, 2.766], [1.447, 6.06, 2.296], [5.592, 2.492, 4.01], [7.928, 10.575, 5.164], [9.536, 1.264, 0.599], [1.419, 8.323, 1.63], [7.542, 9.272, 0.001], [0.567, 9.814, 3.434], [5.155, 4.44, 8.858], [1.269, 9.759, 7.175], [4.133, 9.067, 4.375], [2.901, 2.057, 3.387], [9.286, 0.075, 2.61], [2.147, 10.211, 5.056], [2.974, 5.019, 11.171], [7.11, 4.609, 2.733], [8.365, 6.429, 4.816], [8.074, 10.48, 7.545], [10.115, 3.147, 6.435], [1.551, 2.666, 9.723]]}}, "structure_relaxed_by_dft": {"cubic_cell_side_angstrom": 11.176, "positions_angstrom": {"N": [[10.21, 4.468, 7.684], [6.74, 4.581, 8.031], [5.384, 0.769, 3.842], [7.24, 5.765, 10.906], [1.316, 2.814, 3.624], [2.088, 4.392, 6.076], [4.647, 8.51, 7.736], [8.553, 4.778, 1.831], [0.012, 6.835, 6.327], [9.89, 2.994, 3.465], [7.064, 2.964, 3.243], [5.691, 5.12, 1.925], [4.631, 4.803, 10.576], [2.937, 5.329, 1.734], [5.721, 3.46, 5.576], [8.496, 0.677, 4.08], [1.75, 3.82, 11.032], [2.804, 7.025, 6.294], [10.653, 8.561, 4.099], [6.935, 7.371, 8.676], [4.261, 3.161, 3.15], [1.409, 6.252, 4.011], [0.14, 4.997, 1.872], [11.028, 0.234, 3.055], [8.455, 3.18, 5.742], [4.007, 5.422, 7.995], [7.037, 5.568, 4.183], [2.747, 3.003, 8.539], [9.988, 4.223, 10.615], [2.39, 6.475, 10.469], [9.841, 5.831, 4.124], [10.932, 2.306, 1.128], [4.777, 7.424, 0.489], [4.12, 5.536, 4.311], [8.466, 6.299, 6.538], [5.739, 6.471, 6.319]], "Si": [[10.233, 7.002, 9.639], [4.378, 2.269, 8.703], [6.246, 8.946, 8.335], [7.512, 2.231, 10.74], [5.439, 8.96, 1.087], [2.493, 4.568, 7.779], [8.929, 9.093, 1.839], [1.369, 7.494, 7.206], [10.799, 10.776, 10.613], [10.535, 3.478, 9.105], [5.736, 10.401, 10.215], [5.611, 5.235, 5.14], [9.978, 6.186, 7.368], [1.823, 0.479, 10.753], [8.437, 2.424, 4.156], [4.437, 0.649, 6.992], [9.87, 1.574, 8.047], [3.335, 9.943, 10.173], [11.112, 6.925, 4.613], [8.841, 8.617, 4.117], [1.28, 6.181, 9.161], [4.292, 6.923, 7.137], [3.309, 0.995, 1.321], [9.947, 4.665, 2.864], [4.199, 4.82, 2.743], [3.108, 7.876, 0.028], [1.175, 3.021, 5.424], [7.894, 7.154, 10.121], [2.611, 5.772, 5.129], [5.583, 10.779, 5.168], [3.528, 9.884, 7.925], [8.351, 4.432, 0.123], [7.004, 3.244, 6.801], [5.62, 5.848, 0.376], [7.021, 6.189, 7.431], [0.011, 2.001, 2.841], [10.466, 10.543, 8.301], [10.732, 8.618, 0.274], [5.193, 1.457, 10.866], [7.56, 1.512, 8.369], [0.157, 3.887, 0.564], [2.699, 1.229, 5.528], [4.528, 10.739, 2.761], [1.451, 6.079, 2.294], [5.59, 2.497, 4.002], [7.931, 10.573, 5.168], [9.537, 1.273, 0.601], [1.43, 8.331, 1.633], [7.492, 9.2, 0.08], [0.589, 9.824, 3.443], [5.149, 4.431, 8.864], [1.284, 9.754, 7.17], [4.148, 9.054, 4.349], [2.9, 2.114, 3.352], [9.311, 0.09, 2.611], [2.174, 10.224, 5.054], [2.979, 5.004, 0.011], [7.107, 4.624, 2.736], [8.357, 6.442, 4.809], [8.093, 10.474, 7.556], [10.093, 3.189, 6.43], [1.551, 2.67, 9.727]]}}, "run_times": ["melt and quenches on learned NEPs in LAMMPS, and an anneal on PET-MAD-S 1.6, 6 runs (98 to 102 atoms): 4,674 to 4,958 s each on 4 vCPUs (AMD EPYC).", "r²SCAN+rVV10 relaxation in VASP, 6 runs (98 to 102 atoms): 471 to 1,200 s each on 16 vCPUs (AMD EPYC).", "r²SCAN response to a field in VASP, with no result: 6,790 s on 16 vCPUs (AMD EPYC).", "r²SCAN+rVV10 elastic constants in VASP, 6 runs (98 to 102 atoms): 605 to 1,101 s each on 16 vCPUs (AMD EPYC, Intel Xeon).", "HSE06 levels in VASP, 4 runs (98 to 102 atoms): 133 to 180 s each on 16 vCPUs (AMD EPYC).", "r²SCAN optical spectrum in VASP, 4 runs (98 to 102 atoms): 395 to 586 s each on 16 vCPUs (AMD EPYC).", "r²SCAN response to a field in VASP, 3 runs (98 to 102 atoms): 843 to 2,887 s each on 16 vCPUs (AMD EPYC).", "r²SCAN+rVV10 force constants in VASP, 3 runs (98 to 102 atoms): 454 to 840 s each on 16 vCPUs (AMD EPYC, Intel Xeon)."]}